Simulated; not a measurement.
{"formula": "CsBi3Se5", "space_group": "Pnma", "property": "the gap and the moments in a hybrid functional", "method": {"name": "a hybrid functional, starting from the crystal as relaxed in r²SCAN+rVV10", "program": "dft", "settings": {"hybrid": "B3LYP"}, "run_in": "B3LYP", "as_run": ["The DFT code calculated the crystal as relaxed in r²SCAN+rVV10, with no atom moved, in B3LYP, which has 20% exact exchange at every range, with parameters fitted to molecules."], "in_general": "Bands and any moments are made self-consistent in the hybrid from the ground state's magnetic order, with atoms held and without spin–orbit coupling. The less a crystal screens, the more exact exchange it needs. In our tests against 125 nonmagnetic solids' measured gaps, HSE06 was mostly nearer where PBE0 gave under 5 eV, which averaged 0.5 too wide. PBE0 was nearer above. Beyond 6.5 eV both fell short. The DFT code gives the levels and the moments, and our own scripts find the band edges among them.", "caveats": ["Spin–orbit coupling, which is left out, may narrow this gap. In our tests on 266 insulators with bismuth, pooled over methods from PBE and r²SCAN to hybrids and G₀W₀, it took 0.45 eV off the gap in the median, and up to 1.7."]}, "notes": ["The DFT code calculated the crystal as relaxed in r²SCAN+rVV10, with no atom moved, in B3LYP, which has 20% exact exchange at every range, with parameters fitted to molecules."], "values": {"band_gap_by_B3LYP_in_eV": 1.88}, "structure": {"cell": {"a": 22.584, "b": 4.148, "c": 12.421}, "sites": [["Cs", "4c", 0.2124, 0.25, 0.0108], ["Bi", "4c", 0.0252, 0.25, 0.1369], ["Bi", "4c", 0.1237, 0.25, 0.6968], ["Bi", "4c", 0.4254, 0.25, 0.9078], ["Se", "4c", 0.0623, 0.25, 0.9151], ["Se", "4c", 0.1558, 0.25, 0.4733], ["Se", "4c", 0.3004, 0.25, 0.2541], ["Se", "4c", 0.387, 0.25, 0.695], ["Se", "4c", 0.4805, 0.25, 0.1392]], "relaxed_in": "r²SCAN+rVV10", "starting_structure": "a measured one from the Crystallography Open Database"}, "notes_on_the_results": {"notes": ["Band gap (B3LYP): 1.88 eV, indirect, from a point near k = (0, 0.17, 0.24) to the zone-boundary point k = (0, 0, 0.5). At their nearest, the two edges' k-points lie 0.30 Å⁻¹ apart. The least direct gap is 1.99 eV, at the zone-boundary point k = (0.5, 0, 0.5). Spin–orbit coupling, which is left out, may narrow this gap. In our tests on 266 insulators with bismuth, pooled over methods from PBE and r²SCAN to hybrids and G₀W₀, it took 0.45 eV off the gap in the median, and up to 1.7. r²SCAN+rVV10's own gap is 1.25 eV, and its least direct gap is 1.38 eV. Here k is in the reciprocal axes of the conventional cell."]}, "run_times": {"this_calculation": ["B3LYP single point with band energies (36 atoms, 6 k-points, bands at 8 k-points): 4.7 min on 32 vCPUs (AMD EPYC)."]}}